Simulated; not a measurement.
{"formula": "RbMoBr3Cl3", "space_group": "Cm", "property": "effective masses", "method": {"name": "r²SCAN+U+rVV10 without spin–orbit coupling or phonons, as the bare bands' conductivity masses, averaged over each edge's carriers at 300 K", "program": "The DFT code and BoltzTraP2 26.3.1"}, "notes": ["A carrier's mass is the harmonic mean over directions.", "The distance to the next band is the least at one k-point, among the states within 0.1 eV of the edge.", "A density-of-states mass is that of one band with both spins which would hold as many carriers.", "The moments are held in their order, which a real crystal may have lost at 300 K. Another order, even of nearly the same energy, can halve or double a heavy mass.", "These masses can depend strongly on the U, and with the same U two codes differed by a quarter in one of our tests. Real carriers in such a crystal may hop as small polarons, which are left out.", "Coordinates of k are in the reciprocal axes of the conventional cell.", "The remaining notes are on the crystal's structure and ground state.", "r²SCAN+U+rVV10 can choose the wrong magnetic order, or give one to a crystal that really has none.", "With a U, an order of the d orbitals can distort a crystal far more than it really does."], "caution": "Some of these results are doubtful; see the notes after them.", "structure": {"cell": {"a": 11.352, "b": 7.501, "c": 8.204, "beta": 133.51}, "sites": [["Rb", "2a", 0, 0, 0], ["Mo", "2a", 0.4801, 0, 0.7017], ["Br", "2a", 0.4527, 0, 0.3803], ["Br", "4b", 0.2631, 0.2397, 0.5108], ["Cl", "2a", 0.4906, 0, 0.9937], ["Cl", "4b", 0.1833, 0.2772, 0.885]], "relaxed_in": "r²SCAN+U+rVV10 (U = 2.7 eV on Mo)", "starting_structure": "a calculated one, made by putting other elements into a structure from the Materials Project or the Crystallography Open Database and relaxing it with the learned potential PET-OMat"}, "values": {"electron_mass_mₑ": 1.8, "electron_masses_by_direction_mₑ": {"normal to the bc plane": 1.6, "along b": 1.8, "along c": 2.0}, "electron_density_of_states_mass_mₑ": 3.4, "effective_density_of_conduction_states_at_300_K_per_cm3": 1.6e+20, "conduction_bottom_at": "zone-boundary point k = (0.5, 0.5, 0)", "distance_to_the_next_conduction_band_of_its_spin_eV": 0.0, "distance_to_the_conduction_bottom_of_the_other_spin_eV": 1.0, "hole_mass_mₑ": 4.7, "hole_masses_by_direction_mₑ": {"along b": 3.3, "at 16° from a": 3.8, "at 16° from the normal to the ab plane": 14}, "hole_density_of_states_mass_mₑ": 5.8, "effective_density_of_valence_states_at_300_K_per_cm3": 3.5e+20, "valence_top_at": "zone-boundary point k = (0.5, 0.5, 0)", "distance_to_the_next_valence_band_of_its_spin_eV": 0.03, "distance_to_the_valence_top_of_the_other_spin_eV": 0.05}, "ground_state": {"method": "r²SCAN+U+rVV10", "program": "dft", "energy_above_hull_meV_per_atom": 127, "magnetic_order": "ferromagnetic", "kind_of_order_is_decided_in_this_method": false}, "notes_on_the_results": {"notes": ["The gap of these bands, 0.67 eV, is well under HSE06's, 1.21, so their edges may be other states than the real ones, or have other shapes.", "The remaining notes are on the crystal's structure and ground state.", "The crystal's relaxation moved far from the starting structure.", "The crystal's relaxation began in space group R3m with 8 atoms in the primitive cell, and didn't keep that symmetry.", "The magnetic order is undecided, since the lowest states are too close to rank with confidence.", "The gap depends on the order: in r²SCAN+U+rVV10 and on the same k-points, another state, with opposed spins and no net moment, has a gap that is 0.14 eV wider.", "The gap in r²SCAN+U+rVV10 may be too narrow, but a U on Mo or W can also open a gap in a crystal that is really a metal."], "on_the_method": {"known_error": "We have no test on magnets or on bands as narrow as its holes', whose masses depend strongly on the functional and the U, and whose real carriers often hop as small polarons."}}, "run_times": {"this_property": ["r²SCAN+U+rVV10 single point with band energies, 6 runs (8 atoms, 192 k-points, spin-polarised): from 14 s (bands at 10 k-points) to 52 s (bands at 320 k-points) on 16 vCPUs (Intel Xeon), summing to 3.5 min.", "BoltzTraP2, band interpolation and Boltzmann transport (8 atoms, 9 bands, 601 irreducible k-points): 32 s on 4 vCPUs (AMD EPYC).", "Together these used 58 vCPU-minutes."]}}